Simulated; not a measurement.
{"fragment": "CCHCHO", "formula": "C3H2O", "face": "Cu(111)", "about": "Part of a network of reactions for the thermal atomic layer deposition of Cu on itself. The slab was cut from the crystal at rev-vdW-DF2's lattice (a = 3.608 Å), and is 6.2 Å thick, with its lowest 50% of atoms held. In rev-vdW-DF2's tests of this slab with Cl, CO and an adatom, a finer k-mesh than the energies' moved an energy of adsorption by up to 0.02 eV (1.4%), a wider cell (where the site was the same) by 0.03 eV (2.2%), and more held layers by 0.04 eV (3.0%), where the percentages are of those energies' mean size.", "method": "Plane-wave PAW DFT. rev-vdW-DF2 made the structures and vibrations, from starts that learned potentials proposed, and r²SCAN+rVV10, optB88-vdW and RPBE are single points on those structures. optB88-vdW is close kin to rev-vdW-DF2, so their agreement shows little, and RPBE has no dispersion, so it binds large fragments too weakly. A star marks what is adsorbed. Each fragment is alone in its cell on a clean face, where a film that grows is crowded and rough. Energies are electronic, with no zero-point energy unless they say so. The slab is Cu64, with its lowest 32 atoms held, in a cell of 0.90 nm² by 22.5 Å, with a dipole correction. Its k-mesh is 2×2 shifted for structures and 4×4 shifted for energies, which are extrapolated from a Gaussian smearing of 0.2 eV. Each energy had a search for lower electronic states. rev-vdW-DF2's also tested for a magnet, and the other methods have spin only where it found one. Free molecules and solids were relaxed in rev-vdW-DF2 too, in cells and meshes of their own, and each method has one cutoff for them and the slab. Atoms count as bonded within 1.22 times the sum of their covalent radii plus 0.1 Å, and hollows of different stacking aren't told apart. Wavenumbers are with the slab held still, so by the reduced mass the stretch of a bond to one of its atoms is too low, by up to about half where that atom is much the lighter.", "search": "The learned potential PET-MAD relaxed 112 starts, which were made by docking it at random sites. It then tried 64 changes to the lowest. Another learned potential relaxed 144 more starts. DFT relaxed 5 of the proposed structures.", "known_errors": ["Against 9 binding energies of H, O and small molecules on Ru, Rh and Ir, derived from measurements, the mean absolute error was 0.33 eV (29% of the mean size) in rev-vdW-DF2, 0.49 (43%) in r²SCAN+rVV10, 0.33 (29%) in optB88-vdW and 0.29 (25%) in RPBE. In rev-vdW-DF2, all of them were too strong. RPBE's error is mostly that of NH₃ and two alkanes, which it binds too weakly or not at all. In rev-vdW-DF2, 7 differences between them of over 0.2 eV (0.61 on average) were 25% off, and 100% had the right sign. So rev-vdW-DF2 missed our pass mark (0.2 eV and 25%, with differences under 50% off and 85% right in sign). Trends between faces are barely tested. No measured case had a halogen, a precursor or a large ligand, or was on Mo or a compound.", "A random 75 early fragments were searched again, about three times as hard and from another seed. In rev-vdW-DF2 that found a state over 0.1 eV lower (3% of a mean formation energy) in 6 of them, by at most 0.8 eV. The larger ones among them had had about 50 to 65 starts on PET-MAD, where later ones have 112."], "first_starts_that_became_something_else_on_PET-MAD": {"cyclo[CCHCHO]*": 1, "CHCCHO*": 1}, "formation_energy_eV": {"reaction": "3 CH4(g) + H2O(g) → CCHCHO* + 6 H2(g)", "rev-vdW-DF2": 5.08, "r²SCAN+rVV10": 5.39, "optB88-vdW": 4.98, "RPBE": 6.17, "range": "1.19 eV, 22% of their mean size (0.41 eV without RPBE)", "signs": "agree"}, "in_rev-vdW-DF2": {"bonded": "C to 3 Cu; O to 1 Cu", "bonds_to_the_slab_Å": {"C1–Cu(s)": [1.93, 1.95, 1.96], "O6–Cu(s)": [2.02]}, "own_bonds_Å": {"C1–C2": 1.38, "C2–H3": 1.1, "C2–C4": 1.43, "C4–H5": 1.11, "C4–O6": 1.26}, "bader_charge_e": -0.75, "bader_charges_e": {"C1": -0.5, "C2": -0.04, "H3": 0.05, "C4": 0.82, "H5": 0.04, "O6": -1.11}, "work_function_eV": {"clean": 5.02, "with_it": 4.54}, "d_band_centre_of_the_bonded_atoms_when_clean_eV": -2.44, "largest_move_of_a_slab_atom_Å": 0.18, "wavenumbers_cm-1": "69 118 144 247 302 346 353 442 697 754 930 1009 1200 1340 1357 1513 2924 3015", "poses_and_their_eV_above_it_on_the_structures_mesh": [["C to 3 Cu; O to 1 Cu", 0.0], ["C to 3 Cu; O to 1 Cu", 0.04], ["C to 3 Cu; O to 1 Cu", 0.21], ["C to 3 Cu; O to 1 Cu", 0.31], ["C to 3 Cu", 0.36]], "structure_Å": "C1 0.00 0.00 1.27; C2 0.41 0.18 2.58; H3 -0.18 -0.23 3.41; C4 1.60 0.89 2.95; H5 1.79 0.98 4.04; O6 2.45 1.41 2.19; Cu(s) -1.35 -0.82 0.16; Cu(s) 1.24 -0.83 0.00; Cu(s) -0.07 1.47 0.00; Cu(s) 2.50 1.43 0.18"}, "run_times": ["a search for a fragment's poses with the learned potential PET-MAD (70 atoms): 565 s on 16 vCPUs (AMD EPYC).", "relaxations with a learned potential, and not DFT (70 atoms): 28 s on one shared H100.", "rev-vdW-DF2 relaxation of a slab, 6 runs (64 to 70 atoms): 33 to 402 s each on 16 vCPUs (AMD EPYC, Intel Xeon).", "rev-vdW-DF2 single point on a slab, with a search for lower electronic states, 3 runs (64 to 70 atoms): 61 to 458 s each on 16 vCPUs (AMD EPYC, Intel Xeon).", "r²SCAN+rVV10 single point on a slab, with a search for lower electronic states, 2 runs (64 to 70 atoms): 156 to 234 s each on 16 vCPUs (AMD EPYC).", "optB88-vdW single point on a slab, with a search for lower electronic states, 2 runs (64 to 70 atoms): 51 to 80 s each on 16 vCPUs (AMD EPYC, Intel Xeon).", "RPBE single point on a slab, with a search for lower electronic states, 2 runs (64 to 70 atoms): 42 to 123 s each on 16 vCPUs (AMD EPYC, Intel Xeon).", "rev-vdW-DF2 force constants of an adsorbate by finite differences in the DFT code (70 atoms): 590 s on 16 vCPUs (AMD EPYC)."]}